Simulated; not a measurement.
{"formula": "Ba10Ag4Au", "space_group": "R-3m", "property": "relaxed structure and formation energy", "method": {"name": "r²SCAN", "program": "dft", "known_error": "On alloys and other crystals with few anions or none in our tests, it missed measured formation enthalpies by 0.05 eV per atom and volumes by 1.5% on average. Its competing phases and elements may have used any of our builds. Put on one zero, their energies agreed within 0.13 meV per atom in nine of ten, but about one magnetic run in fifty ended in another state."}, "notes": ["A learned potential took the relaxation's first steps, and DFT finished it. No distortion of lower symmetry was looked for, except any that an order of spins or orbitals brings, so the crystal may be unstable against one.", "The values with spin–orbit coupling rest on a further run, with no atom moved and the spins started along c. All the others leave it out.", "The hull is built from a list of measured and predicted phases of these elements, in the same method. Most of those were relaxed by a learned potential and then loosely by DFT, which in a few left the potential's cell as it was.", "In our tests the cohesive energies of 22 transition metals missed by 0.4 eV per atom on average, and a compound carries its elements' errors in proportion.", "The states at the Fermi level are averaged over about 0.1 eV.", "A label such as Ba1 counts that element's sites, in the structure's order.", "The formation energy is relative to bcc Ba, fcc Ag and fcc Au.", "Our list of phases has no other structure of this formula, so none was compared."], "caution": "Some of these results are doubtful; see the notes after them.", "structure": {"cell": {"a": 5.705, "c": 70.502}, "sites": [["Ba", "6c", 0, 0, 0.0478], ["Ba", "6c", 0, 0, 0.1499], ["Ba", "6c", 0, 0, 0.251], ["Ba", "6c", 0, 0, 0.3485], ["Ba", "6c", 0, 0, 0.4494], ["Ag", "6c", 0, 0, 0.2004], ["Ag", "6c", 0, 0, 0.3987], ["Au", "3a", 0, 0, 0]], "relaxed_in": "r²SCAN", "before_relaxation": {"source": "a calculated one from the Alexandria database", "space_group": "R-3m", "cell": {"a": 5.784, "c": 70.729}, "sites": [["Ba", "6c", 0, 0, 0.048], ["Ba", "6c", 0, 0, 0.1498], ["Ba", "6c", 0, 0, 0.2509], ["Ba", "6c", 0, 0, 0.3485], ["Ba", "6c", 0, 0, 0.4494], ["Ag", "6c", 0, 0, 0.2004], ["Ag", "6c", 0, 0, 0.3989], ["Au", "3a", 0, 0, 0]]}}, "values": {"formation_energy_eV_per_atom": -0.2, "energy_above_hull_meV_per_atom": 58, "cohesive_energy_eV_per_atom": 2.55, "band_gap_eV": 0.0, "states_at_fermi_level_per_eV_per_atom": 1.12, "unenhanced_sommerfeld_coefficient_mJ_per_K2_per_mol_of_atoms": 2.64, "density_g_per_cm3": 5.02, "volume_Å3_per_atom": 44.16, "magnetic_order": "ferromagnetic", "kind_of_order_is_decided_in_this_method": true, "net_moment_μB_per_formula_unit": 0.81, "formation_energy_with_spin_orbit_eV_per_atom": -0.203, "band_gap_with_spin_orbit_eV": 0.0, "dimensions_of_bonding": 3, "is_polar": false, "nearest_neighbours_Å": {"Ba–Au": 3.37, "Ba–Ag": 3.5}, "neighbours": {"Ba1": "1 Au at 3.37 Å, 3 Ag at 3.52 Å and 6 Ba (3 at 4.02 and 3 at 4.10 Å)", "Ba2, Ba3 and Ba5": "4 Ag at 3.50 to 3.57 Å and 6 Ba at 4.05 to 4.10 Å", "Ba4": "3 Au at 3.46 Å, 1 Ag at 3.54 Å and 6 Ba (3 at 3.93 and 3 at 4.02 Å)", "Ag1 and Ag2": "8 Ba at 3.50 to 3.57 Å [cube]", "Au": "8 Ba (2 at 3.37 and 6 at 3.46 Å) [cube]"}, "lowest_mixture_of_other_formulas": [{"formula": "BaAg", "space_group": "Pnma", "share_of_atoms": 0.533, "formation_energy_eV_per_atom": -0.267, "structure_is_from": "the Materials Project"}, {"formula": "Ba3Au", "space_group": "P6_322", "share_of_atoms": 0.267, "formation_energy_eV_per_atom": -0.436, "structure_is_from": "our own calculations"}, {"formula": "Ba", "share_of_atoms": 0.2}], "energy_above_that_mixture_meV_per_atom": 58}, "notes_on_the_results": {"notes": ["DFT often gives a metal weak moments that the real one lacks, so this one's may not be real.", "Its states at the Fermi level have no value with spin–orbit coupling, since the ground state and the further runs with it and without it don't all have the same net moment, which may or may not be the coupling's doing."]}, "run_times": {"relaxation_and_ground_state": ["The learned potential PET-MAD, first guess at the structure, which DFT may not use (15 atoms): 10 s on 4 vCPUs (AMD EPYC).", "r²SCAN single point, 2 runs (15 atoms): 26 s (64 k-points, light settings) and 56 s (16 k-points, spin-polarised) on 4 vCPUs (Intel Xeon).", "r²SCAN single point, 12 runs (15 atoms, 64 k-points, spin-polarised, light settings): 8 to 64 s each on 16 vCPUs, summing to 4.9 min.", "r²SCAN relaxation, 4 runs (15 atoms): from 25 s to 63 s (both of those: 169 k-points, spin-polarised, 4 steps) on 16 vCPUs, summing to 2.5 min.", "r²SCAN single point with band energies (15 atoms, 169 k-points, bands at 58 k-points, spin-polarised): 1.8 min on 16 vCPUs (Intel Xeon).", "r²SCAN single point with density of states (15 atoms, 25 k-points, 200-point k-mesh for the density of states, spin-polarised): 14 s on 16 vCPUs (AMD EPYC).", "r²SCAN+SOC single point with density of states (15 atoms, 25 k-points, 200-point k-mesh for the density of states): 2.6 min on 16 vCPUs (Intel Xeon).", "Together these used 3.3 vCPU-hours."]}}